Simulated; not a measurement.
{"formula": "Pb2Cu3O2(NO3)2(SeO3)2", "space_group": "Cmc2_1", "property": "Bader charges", "method": {"name": "r²SCAN+U+rVV10 (U = 3 eV on Cu), with Bader's analysis of the density", "program": "our DFT code", "known_error": "In our tests on over 100 crystals, our DFT code's and VASP's mean charges of an element differed by 0.01 e in the median, and by about 0.3 e at most, in perchlorates, where our DFT code's match a calculation with all the electrons."}, "notes": ["Sites are numbered by element in the order of the structure's list, and are given only where an element's atoms differ by 0.05 e or more.", "A Bader charge is not an oxidation state: in a salt it's usually smaller, and in an alloy it also counts how the atoms share the space.", "Our own script averages the atoms' charges, and gives any maximum of the density on a bond between two like atoms of a non-metal or metalloid to those atoms.", "The values leave out spin–orbit coupling.", "The remaining notes are on the crystal's structure and ground state.", "In our tests on ten oxides and oxychlorides of divalent Cu, the gap in r²SCAN with a U missed measured ones by 0.4 eV on average, and was from 1.0 too narrow to 0.4 too wide.", "r²SCAN+U+rVV10 can choose the wrong magnetic order, or give one to a crystal that really has none.", "Where Cu is beyond divalent, the gap and the moments can be false: r²SCAN with a U gave both to LaCuO₃, whose films are paramagnetic metals (Wang et al., arXiv:2504.07369, 2025)."], "caution": "The crystal's structure or ground state is in some doubt; see the notes after the results.", "values": {"mean_charges_e": {"Pb": 1.52, "Cu": 1.17, "N": 0.88, "Se": 2.13, "O": -0.9}, "charges_of_unlike_sites_e": {"Cu1": 1.21, "Cu2": 1.15, "O1": -1.15, "O2": -1.14, "O3": -1.13, "O4": -1.14, "O5": -0.59, "O6": -0.57, "O7": -0.59, "O8": -0.59, "O9": -1.13, "O10": -1.13}, "mean_basin_volumes_Å3": {"Pb": 21.5, "Cu": 13.3, "N": 5.9, "Se": 14.4, "O": 14.3}}, "structure": {"cell": {"a": 5.62, "b": 12.385, "c": 19.278}, "sites": [["Pb", "4a", 0, 0.0318, 0], ["Pb", "4a", 0, 0.2672, 0.1961], ["Cu", "4a", 0, 0.1169, 0.3484], ["Cu", "8b", 0.2499, 0.3667, 0.3489], ["N", "4a", 0, 0.3559, 0.6446], ["N", "4a", 0, 0.4044, 0.0471], ["Se", "4a", 0, 0.0334, 0.7115], ["Se", "4a", 0, 0.2663, 0.486], ["O", "4a", 0, 0.035, 0.8765], ["O", "4a", 0, 0.0896, 0.251], ["O", "4a", 0, 0.1437, 0.4458], ["O", "4a", 0, 0.2689, 0.3218], ["O", "4a", 0, 0.2865, 0.6925], ["O", "4a", 0, 0.467, 0.9961], ["O", "8b", 0.1935, 0.3733, 0.0729], ["O", "8b", 0.1934, 0.3894, 0.6207], ["O", "8b", 0.2369, 0.0928, 0.7513], ["O", "8b", 0.2366, 0.3267, 0.4466]], "relaxed_in": "r²SCAN+U+rVV10 (U = 3 eV on Cu)", "starting_structure": "a calculated one from the Materials Project"}, "ground_state": {"method": "r²SCAN+U+rVV10", "program": "our DFT code", "energy_above_hull_meV_per_atom": 19, "magnetic_order": "ferromagnetic", "kind_of_order_is_decided_in_this_method": false}, "notes_on_the_results": {"notes": ["The basins leave out 4% of the cell, where the density is under 0.001 electrons per bohr³.", "The remaining notes are on the crystal's structure and ground state.", "The magnetic order is undecided, since the lowest states are too close to rank with confidence."]}, "run_times": {"this_property": ["Our DFT code, r²SCAN+U+rVV10 single point with Bader charges (46 atoms, 54 k-points, spin-polarised): 4.6 min on 16 vCPUs (AMD EPYC)."]}}